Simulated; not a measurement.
{"formula": "Zr5CN4", "space_group": "R-3m", "property": "orbital make-up of the electronic states", "method": {"name": "r²SCAN, with Löwdin's projections of the states", "program": "our DFT code", "known_error": "In our tests on 61 crystals, our DFT code and VASP agreed within 0.05 eV on a centre and 1 point on a share nine times in ten, but another choice of orbitals often changes a share by 10 to 60% of itself, and typically moves a centre by 0.1 eV, or by 0.3 for an early metal's d and 0.7 for a metal's p."}, "notes": ["Our DFT code projects the states on free atoms' orbitals, made orthogonal by Löwdin's method, and our own script averages over energy, so counts and shares are approximate.", "A shell's centre is the mean energy of the middle 80% of its filled states, over all its element's atoms, and its marks are the means around their 10% and 90% points. Its count includes its share of the bonds, so a formally empty shell has one too.", "What a shell has below the lowest energy that is counted, as in the 2s bands of N, O and F, is left out, so its count can be short.", "Energies are from the Fermi level, and states are counted down to −12 eV. A shell may have gaps between its marks, so its centre is a mean and needn't be a level. Weight in a distant band can pull a mark far out, and the centre too.", "Densities of states are of both spins, and are converged to about 5%, except beside narrow peaks and in dips. Those at the Fermi level are averaged over about 0.1 eV, so beside a steep edge they take in its tail.", "The rest of the states lies in shells that aren't named, such as most elements' outer s, or in no orbital, as between the atoms. Most metals' empty p shells aren't projected on, so their neighbours' counts and shares take in part of that weight.", "The remaining notes are on the crystal's structure and ground state.", "Another structure of this formula, one from Alexandria in space group I4/m, lies 13 meV per atom below the crystal."], "structure": {"cell": {"a": 3.266, "c": 39.857}, "sites": [["Zr", "3a", 0, 0, 0], ["Zr", "6c", 0, 0, 0.1998], ["Zr", "6c", 0, 0, 0.3992], ["C", "3b", 0, 0, 0.5], ["N", "6c", 0, 0, 0.0984], ["N", "6c", 0, 0, 0.2999]], "relaxed_in": "r²SCAN", "starting_structure": "a calculated one, made by putting other elements into a structure from the Materials Project or the Crystallography Open Database and relaxing it with the learned potential PET-OMat"}, "values": {"filled_shells": {"Zr 4d": {"electrons_per_atom": 2.5, "centre_eV": -4.19, "lower_mark_eV": -7.0, "upper_mark_eV": -0.7}, "C 2p": {"electrons_per_atom": 3.3, "centre_eV": -3.46, "lower_mark_eV": -5.1, "upper_mark_eV": -2.1}, "N 2p": {"electrons_per_atom": 4.2, "centre_eV": -5.21, "lower_mark_eV": -6.6, "upper_mark_eV": -3.5}}, "states_at_the_fermi_level_per_eV_per_atom": 0.29, "mean_states_per_eV_per_atom_in_ranges_from_the_fermi_level": {"−1.5 to 0 eV": 0.21, "−0.3 to 0 eV": 0.27, "0 to 0.3 eV": 0.33, "0 to 1.5 eV": 0.37}, "shares_at_the_fermi_level_percent": {"Zr 4d": 78, "N 2p": 15, "C 2p": 4, "the rest": 4}, "states_at_the_fermi_level_per_eV_per_atom_of_its_element": {"Zr 4d": 0.46, "C 2p": 0.12, "N 2p": 0.11}}, "ground_state": {"method": "r²SCAN", "program": "our DFT code", "energy_above_hull_meV_per_atom": 16, "magnetic_order": "none"}, "notes_on_the_results": {"notes": ["Within 1.5 eV of the Fermi level the density of states, per eV and atom and averaged over about 0.1 eV, is highest (0.43) at +1.25 eV. Within 1.5 eV of the Fermi level it is lowest (0.13) at the lower end of that range."]}, "run_times": {"this_property": ["Our DFT code, r²SCAN single point with density of states (10 atoms, 13×13×13 k-mesh, 23×23×23 k-mesh for the density of states): 37 s on 16 vCPUs (AMD EPYC)."]}}